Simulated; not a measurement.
{"material": "amorphous SiO₂/largely crystalline HfO₂ with an oxide layer of 75% Al and 25% Po", "family": "dipole layers between amorphous silica and largely crystalline hafnia", "design": {"dopant": "Po", "codopant": "Al", "share": 75}, "added_cations_1e14_per_cm2": {"Al": 5.44, "Po": 1.81}, "method": "Learned potentials made this structure. NEP89 quenched the two films, and PET-MAD relaxed them, and then, with every mass set to 25 u, melted the middle of the stack at 5000 K, held it at 3200 K for 4.5 ps, cooled it to 1400 K in 9 ps and then to 100 K, and relaxed it. r²SCAN at 500 eV (PAW, Γ point, dipole correction) then relaxed it for up to 12 steps, towards 0.12 eV/Å. Atoms tagged 0 stayed where the potentials put them, and those tagged 2 moved as one body. The undoped stacks' and crystalline oxides' values were calculated beforehand in the DFT code, with the same PAW files. A threshold shift is the vacuum step of a blank, which is the same stack with a layer of HfO₂, less this stack's.", "check_against_measurements": "This method missed its check: for six elements, differences between mean shifts were 0.32 V off, where 0.25 was allowed and predicting no change gives 0.44. That supports a large change's direction, and not its size. The other quantities are unchecked. Measured with Al alone, in other stacks: +40 mV for each 10¹⁴/cm² (Suarez-Segovia et al., IEEE Electron Device Letters), and +0.12 V for 0.56 nm of its oxide (Zheng et al., IEEE Transactions on Electron Devices, 2022). No measured shift was compared for Po.", "limits": "There is no silicon channel, gate metal or fixed charge, and the layer was put at the interface by hand. The potentials have no explicit long-range electrostatics. PET-MAD's energies favour large dipoles more than r²SCAN's do, so it probably exaggerates differences between layers. The slab's free faces can set its gap. The melt's height is fixed by an assumed volume for each oxide, which the added thickness mostly repeats.", "note": "This is one small glass. Its step scatters from glass to glass by 0.6 to 1.2 V, depending on the layer, so only the mean of many is a prediction. A state's shares are as the DFT code divides it among the atoms, and another division would give other shares.", "zero_of_the_shifts": "The blank only adds HfO₂ to HfO₂, which should shift nothing, yet its vacuum step lies 0.26 ± 0.05 V from that of the stack with no layer, for an unknown cause. So the zero of these shifts is unsure by about that much, and those from the blank were mostly more negative than the measured ones.", "threshold_shift_of_all_cells_V": {"mean": -0.368, "standard_error": 0.079, "cells": 126, "mean_from_the_stack_with_no_layer": -0.106}, "r2SCAN": {"vacuum_step_hafnia_less_silica_eV": -1.315, "slab_gap_eV": 3.865, "highest_filled_state_shares": {"Si": 0.0, "O": 0.94, "Hf": 0.05, "Po": 0.01, "Al": 0.0}, "lowest_empty_state_shares": {"Si": 0.04, "O": 0.45, "Hf": 0.0, "Po": 0.5, "Al": 0.0}, "threshold_shift_V": 0.464, "largest_force_left_eV_per_angstrom": 0.108, "dopants": {"Al": {"effective_coordination_number": 4.38, "oxygen_bond_angstrom": 1.805, "share_of_its_oxygens_on_Si": 0.3, "share_of_its_oxygens_on_Hf": 0.75}, "Po": {"effective_coordination_number": 3.74, "oxygen_bond_angstrom": 2.072, "share_of_its_oxygens_on_Si": 0.71, "share_of_its_oxygens_on_Hf": 0.14}}, "Si_O_Si_bridges": 42, "oxygens_on_one_Si": 12, "O_O_bonds": 0}, "structure_from_the_learned_potentials": {"cell_angstrom": [10.5, 10.5, 29.0], "elements": "Si O Si O O O O O O Si O O O O Si Si O Si O Si O O O O Si O Si Si O O Si O O Si Si Si O O O Si O Si O O O Si Si Si Si O O O O O O O O O O O Si Si O O Si O O Si O O O O O O O Hf Hf O O Hf O O O Hf O O Hf O Hf O O Hf O Hf O O Hf Hf O O Hf O O Hf O O O O Hf Hf Hf O O O O O Hf O Hf O O O O O O O O Hf Hf O O O Hf Hf Hf O O O O O O Hf Hf O Po O Po O Al Al O Al O O Al O O O Al O O O O Al O", "tags": "000101000011010100011110011110011111011001010010000110010001110111100011112121111121212121212111112212112121222211122122222112111221221212221222111111111111111111111", "positions_angstrom": [[9.522, 5.212, 6.549], [1.116, 10.161, 7.759], [8.882, 2.516, 6.542], [2.28, 10.068, 12.51], [2.77, 6.05, 5.716], [6.344, 3.326, 15.134], [8.828, 3.955, 5.765], [6.67, 3.954, 9.115], [2.35, 8.626, 5.834], [1.227, 9.735, 6.17], [2.436, 8.673, 14.899], [7.422, 5.6, 12.663], [7.623, 1.512, 6.275], [4.35, 8.302, 10.155], [9.323, 7.994, 6.489], [3.236, 4.51, 9.313], [2.025, 3.406, 5.454], [4.542, 7.228, 8.999], [2.175, 1.933, 7.505], [2.335, 0.893, 11.605], [8.652, 0.892, 10.841], [0.103, 1.173, 9.22], [0.986, 1.763, 11.868], [5.944, 7.46, 8.181], [6.15, 8.318, 6.801], [3.661, 1.709, 12.029], [7.729, 7.003, 11.887], [9.674, 7.65, 9.612], [2.539, 0.652, 9.978], [8.635, 5.38, 7.916], [1.447, 2.0, 6.047], [6.333, 7.784, 11.783], [6.039, 2.139, 10.979], [4.977, 8.589, 11.607], [0.312, 5.051, 10.603], [0.528, 4.821, 13.827], [1.71, 0.561, 5.327], [4.154, 3.196, 9.58], [3.931, 8.109, 12.752], [3.375, 7.465, 6.285], [9.518, 6.581, 5.706], [5.211, 1.193, 12.003], [7.717, 8.217, 6.381], [4.214, 5.771, 9.662], [3.365, 7.484, 7.91], [2.111, 4.739, 6.43], [2.492, 8.635, 13.265], [8.258, 4.146, 8.892], [6.875, 0.624, 7.441], [3.033, 4.495, 7.726], [9.944, 7.774, 7.995], [5.261, 10.161, 11.548], [0.283, 4.902, 12.226], [5.924, 9.937, 6.893], [8.842, 2.826, 8.14], [9.77, 9.226, 10.008], [4.935, 7.755, 5.829], [0.576, 4.932, 6.929], [10.242, 9.147, 5.8], [0.321, 6.61, 10.127], [9.294, 0.208, 9.491], [5.69, 2.698, 9.509], [5.98, 1.523, 8.433], [8.327, 7.02, 10.346], [3.3, 4.517, 15.06], [9.395, 4.315, 10.121], [8.794, 7.891, 12.746], [1.67, 0.915, 8.657], [10.326, 1.927, 6.17], [8.086, 10.448, 8.286], [1.771, 4.46, 10.063], [6.43, 7.299, 14.703], [10.201, 1.803, 18.162], [10.355, 6.692, 17.87], [1.44, 4.834, 23.669], [1.31, 0.319, 18.328], [8.445, 6.279, 22.139], [9.782, 10.427, 13.612], [6.97, 2.331, 17.817], [9.96, 8.065, 19.383], [8.479, 3.971, 19.604], [1.439, 1.345, 20.063], [6.688, 2.443, 21.663], [10.176, 3.008, 19.688], [1.433, 2.39, 23.606], [8.8, 7.646, 15.984], [3.189, 3.686, 23.245], [0.045, 4.399, 16.931], [6.69, 3.693, 23.249], [6.868, 10.218, 17.23], [4.943, 10.084, 23.665], [3.407, 2.81, 19.673], [10.187, 7.686, 21.648], [3.168, 7.939, 19.505], [8.372, 1.364, 19.995], [1.367, 9.053, 19.621], [8.494, 0.482, 18.174], [4.856, 0.078, 17.825], [6.693, 10.413, 21.852], [8.446, 10.091, 23.663], [6.708, 3.004, 19.654], [3.193, 5.157, 21.853], [2.082, 5.11, 14.196], [6.606, 7.726, 19.574], [10.189, 10.412, 21.842], [4.894, 8.937, 16.423], [3.188, 2.436, 21.658], [8.865, 2.014, 16.06], [4.943, 1.028, 22.143], [10.193, 8.94, 23.231], [1.441, 1.024, 22.131], [10.182, 2.44, 21.652], [5.019, 1.358, 19.9], [10.2, 6.002, 14.659], [6.652, 7.045, 17.741], [8.441, 2.398, 23.615], [4.943, 6.275, 22.142], [1.56, 3.876, 19.296], [3.194, 8.938, 23.236], [6.703, 7.691, 21.657], [3.196, 7.684, 21.653], [3.195, 10.409, 21.845], [4.937, 4.836, 23.673], [8.441, 6.753, 20.054], [4.962, 9.09, 19.261], [1.442, 7.643, 23.601], [4.96, 3.957, 19.462], [1.53, 5.482, 18.02], [6.857, 8.286, 16.312], [8.452, 7.647, 23.614], [6.692, 5.164, 21.86], [8.19, 9.178, 19.315], [8.441, 1.032, 22.137], [1.442, 6.27, 22.135], [6.588, 5.403, 14.497], [4.936, 2.393, 23.619], [3.174, 1.659, 18.085], [4.948, 7.644, 23.612], [8.442, 4.841, 23.67], [10.192, 5.158, 21.849], [4.858, 6.69, 20.072], [6.698, 8.941, 23.241], [10.188, 3.687, 23.241], [1.444, 10.084, 23.656], [9.572, 1.583, 12.583], [3.557, 2.931, 14.687], [10.112, 8.261, 14.193], [2.9, 9.676, 17.665], [5.168, 2.113, 14.772], [2.995, 2.237, 16.365], [7.974, 4.924, 16.07], [7.592, 3.151, 16.351], [0.072, 3.366, 14.382], [10.127, 9.756, 17.902], [3.24, 8.421, 16.414], [4.538, 1.243, 16.138], [4.603, 5.372, 14.783], [2.848, 4.198, 16.648], [10.481, 2.714, 16.107], [2.852, 7.055, 17.555], [5.842, 1.29, 13.453], [1.659, 6.445, 19.88], [1.371, 1.6, 16.29], [9.446, 5.925, 16.404], [1.182, 7.751, 12.86]]}, "structure_after_r2SCAN": {"cell_angstrom": [10.5, 10.5, 29.0], "elements": "Si O Si O O O O O O Si O O O O Si Si O Si O Si O O O O Si O Si Si O O Si O O Si Si Si O O O Si O Si O O O Si Si Si Si O O O O O O O O O O O Si Si O O Si O O Si O O O O O O O Hf Hf O O Hf O O O Hf O O Hf O Hf O O Hf O Hf O O Hf Hf O O Hf O O Hf O O O O Hf Hf Hf O O O O O Hf O Hf O O O O O O O O Hf Hf O O O Hf Hf Hf O O O O O O Hf Hf O Po O Po O Al Al O Al O O Al O O O Al O O O O Al O", "tags": "000101000011010100011110011110011111011001010010000110010001110111100011112121111121212121212111112212112121222211122122222112111221221212221222111111111111111111111", "positions_angstrom": [[9.522, 5.212, 6.549], [1.116, 10.161, 7.759], [8.882, 2.516, 6.542], [2.296, 10.247, 12.462], [2.77, 6.05, 5.716], [6.493, 3.735, 14.859], [8.828, 3.955, 5.765], [6.67, 3.954, 9.115], [2.35, 8.626, 5.834], [1.227, 9.735, 6.17], [2.484, 8.949, 14.793], [7.533, 5.823, 12.623], [7.623, 1.512, 6.275], [4.342, 8.369, 10.096], [9.323, 7.994, 6.489], [3.237, 4.526, 9.31], [2.025, 3.406, 5.454], [4.542, 7.228, 8.999], [2.175, 1.933, 7.505], [2.376, 1.064, 11.567], [8.659, 0.988, 10.8], [0.118, 1.201, 9.216], [1.045, 1.969, 11.806], [5.944, 7.46, 8.181], [6.15, 8.318, 6.801], [3.719, 1.842, 12.018], [7.791, 7.198, 11.798], [9.727, 7.717, 9.596], [2.576, 0.731, 9.961], [8.635, 5.38, 7.916], [1.447, 2.0, 6.047], [6.363, 7.897, 11.632], [6.089, 2.215, 10.95], [5.001, 8.696, 11.525], [0.327, 5.122, 10.563], [0.595, 5.171, 13.763], [1.71, 0.561, 5.327], [4.152, 3.208, 9.562], [3.975, 8.253, 12.69], [3.375, 7.465, 6.285], [9.518, 6.581, 5.706], [5.26, 1.291, 11.979], [7.717, 8.217, 6.381], [4.214, 5.786, 9.679], [3.365, 7.484, 7.91], [2.111, 4.739, 6.43], [2.539, 8.805, 13.173], [8.258, 4.146, 8.892], [6.875, 0.624, 7.441], [3.033, 4.495, 7.726], [9.944, 7.774, 7.995], [5.288, 10.268, 11.509], [0.263, 5.078, 12.181], [5.924, 9.937, 6.893], [8.842, 2.826, 8.14], [9.816, 9.288, 9.997], [4.935, 7.755, 5.829], [0.576, 4.932, 6.929], [10.242, 9.147, 5.8], [0.372, 6.67, 10.076], [9.295, 0.249, 9.475], [5.684, 2.715, 9.482], [5.98, 1.523, 8.433], [8.371, 7.09, 10.271], [3.39, 5.002, 14.869], [9.415, 4.337, 10.112], [8.836, 8.165, 12.585], [1.67, 0.915, 8.657], [10.326, 1.927, 6.17], [8.086, 10.448, 8.286], [1.776, 4.488, 10.058], [6.588, 7.776, 14.497], [10.398, 2.437, 17.934], [10.503, 7.299, 17.659], [1.604, 5.614, 23.437], [1.5, 0.931, 18.15], [8.609, 7.059, 21.907], [9.752, 10.756, 13.509], [6.977, 2.858, 17.607], [10.132, 8.741, 19.162], [8.594, 4.661, 19.271], [1.607, 2.046, 19.832], [6.852, 3.224, 21.431], [10.29, 3.708, 19.422], [1.597, 3.171, 23.374], [8.918, 8.113, 15.792], [3.352, 4.467, 23.014], [0.115, 4.916, 16.906], [6.854, 4.474, 23.018], [7.04, 10.794, 16.983], [5.107, 10.865, 23.434], [3.556, 3.484, 19.43], [10.35, 8.466, 21.416], [3.348, 8.62, 19.284], [8.564, 2.09, 19.741], [1.529, 9.735, 19.425], [8.652, 1.119, 17.934], [5.066, 0.71, 17.622], [6.857, 11.193, 21.62], [8.61, 10.871, 23.432], [6.828, 3.689, 19.408], [3.357, 5.938, 21.622], [2.162, 5.544, 13.994], [6.787, 8.408, 19.344], [10.353, 11.193, 21.61], [5.041, 9.514, 16.183], [3.352, 3.216, 21.426], [8.954, 2.438, 15.994], [5.107, 1.808, 21.912], [10.357, 9.72, 23.0], [1.604, 1.805, 21.899], [10.345, 3.22, 21.42], [5.187, 2.078, 19.718], [10.28, 6.381, 14.566], [6.792, 7.673, 17.522], [8.605, 3.178, 23.383], [5.107, 7.056, 21.91], [1.723, 4.56, 19.131], [3.358, 9.719, 23.004], [6.867, 8.472, 21.425], [3.36, 8.465, 21.421], [3.359, 11.189, 21.613], [5.101, 5.617, 23.442], [8.615, 7.452, 19.82], [5.158, 9.778, 19.062], [1.606, 8.423, 23.369], [5.095, 4.642, 19.167], [1.666, 6.126, 17.856], [6.975, 8.864, 16.06], [8.616, 8.428, 23.382], [6.856, 5.944, 21.628], [8.351, 9.858, 19.098], [8.604, 1.812, 21.905], [1.606, 7.051, 21.903], [6.674, 5.86, 14.42], [5.1, 3.174, 23.387], [3.362, 2.25, 17.891], [5.112, 8.424, 23.38], [8.606, 5.622, 23.438], [10.355, 5.938, 21.618], [5.02, 7.398, 19.843], [6.862, 9.721, 23.01], [10.352, 4.468, 23.01], [1.608, 10.865, 23.424], [9.607, 1.855, 12.412], [3.692, 3.435, 14.464], [10.153, 8.586, 14.007], [3.099, 10.237, 17.504], [5.27, 2.553, 14.538], [3.12, 2.754, 16.16], [8.044, 5.375, 15.971], [7.672, 3.602, 16.151], [0.179, 3.756, 14.396], [10.292, 10.388, 17.686], [3.404, 8.965, 16.253], [4.619, 1.738, 15.907], [4.694, 5.873, 14.672], [2.92, 4.689, 16.44], [10.595, 3.169, 16.112], [3.047, 7.62, 17.392], [5.929, 1.467, 13.406], [1.79, 7.158, 19.67], [1.523, 2.06, 16.14], [9.531, 6.389, 16.307], [1.239, 7.942, 12.751]]}, "run_times": ["melt and quench of 2 cells with the learned potential PET-MAD, 64 runs (165 atoms): 3,810 to 7,407 s each on 4 vCPUs (AMD EPYC).", "r²SCAN relaxation, 127 runs (165 atoms): 298 to 1,766 s each on 16 vCPUs (AMD EPYC, Intel Xeon).", "HSE06 single point, 4 runs (165 atoms): 636 to 881 s each on 16 vCPUs (AMD EPYC, Intel Xeon)."]}